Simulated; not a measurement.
{"formula": "Ti3Al2O", "space_group": "P4_132", "property": "electron–phonon coupling and superconductivity", "method": {"name": "Harmonic phonons and their coupling to the electrons by linear response in r²SCAN, without spin–orbit coupling, and then the isotropic Eliashberg equations, with an assumed μ* of 0.13, the conventional value (arXiv:cond-mat/9604124), which we take at the phonons' root mean square energy", "program": "dft", "known_error": "In our tests on 39 superconductors it gave 0.3 to 5.5 times the measured transition temperature, and typically 1.3 times, on 20 its λ was typically 1.5 times the value inferred from experiment, and a few metals that hardly superconduct, or don't, got transitions of up to 12 K."}, "notes": ["The mesh of phonons stands for a supercell 12 Å wide. The electrons' smearing of 0.4 eV, with which the phonons were calculated, can hide a weak charge-density wave. For the sums over the Fermi surface, the phonons and their coupling were interpolated onto a much denser mesh.", "The anisotropic transition temperature is from equations that let the gap vary over the Fermi surface, and follow the density of states away from the Fermi level.", "With an eighth of the points on the mesh for the Fermi surface, λ comes out within 1%. The full mesh's density of states is within 3% of the converged one. The phonons' own mesh wasn't refined. At q = (0.5, 0, 0) and q = (0.5, 0.5, 0.5) in the reciprocal axes of the cell that is given, where a distortion would double the primitive cell, the phonons are merely interpolated, so an instability there could be missed.", "A transition temperature of zero means that none was found down to 0.1 K."], "caution": "Some of these results are doubtful; see the notes after them.", "structure": {"cell": {"a": 6.885}, "sites": [["Ti", "12d", 0.125, 0.2073, 0.4573], ["Al", "8c", 0.0719, 0.0719, 0.0719], ["O", "4a", 0.375, 0.375, 0.375]], "relaxed_in": "r²SCAN", "starting_structure": "a calculated one from the Alexandria database"}, "values": {"electron_phonon_coupling_lambda": 0.33, "lambda_by_the_element_that_moves": {"Ti": 0.21, "Al": 0.09, "O": 0.03}, "three_lowest_branches_share_of_lambda_percent": 3, "most_strongly_coupled_share_of_the_zone_that_gives_half_of_lambda_percent": 42, "superconducting_temperature_K": 0.0, "superconducting_temperature_at_other_mu_star_K": {"0.10": 0.37, "0.16": 0}, "superconducting_temperature_anisotropic_K": 0.14, "sommerfeld_coefficient_with_phonon_enhancement_mJ_per_K2_per_mol_of_formula_units": 8.7, "states_of_both_spins_at_fermi_level_per_eV_per_atom": 0.46, "plasma_energy_eV": 1.6, "root_mean_square_fermi_speed_1e6_m_per_s": 0.17, "coupling_weighted_logarithmic_mean_phonon_energy_meV": 31, "coupling_weighted_root_mean_square_phonon_energy_meV": 34, "lambda_times_mean_square_phonon_energy_meV2": 380, "phonon_energy_below_which_half_of_lambda_lies_meV": 30, "highest_phonon_energy_meV": 58}, "ground_state": {"method": "r²SCAN", "program": "dft", "energy_above_hull_meV_per_atom": 0, "magnetic_order": "none"}, "notes_on_the_results": {"notes": ["The density of states is averaged over much less than 0.1 eV, and a mean over that range differs from it."]}, "run_times": {"this_property": ["r²SCAN single point, 2 runs (24 atoms): 8 s (32 k-points) and 26 s (7×7×7 k-mesh) on 4 vCPUs (AMD EPYC).", "r²SCAN relaxation (24 atoms, 128 k-points, 2 steps): 10 s on 16 vCPUs (AMD EPYC).", "r²SCAN DFPT electron–phonon coupling with its ground state, Boltzmann resistivity and Eliashberg equations (24 atoms, 108 k-points, 4-point q-mesh, 2,048-point fine k- and q-mesh): 45 min on 60 vCPUs (Intel Xeon).", "Together these used 45 vCPU-hours."]}}